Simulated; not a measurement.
{"formula": "W2MoB", "space_group": "Cmcm", "property": "electric field gradients and quadrupole couplings", "method": {"name": "r²SCAN", "program": "dft", "known_error": "In our tests on 74 crystals, 83 quadrupole couplings of various elements lay typically 10% from the measured ones, and within 25% four times in five, though small ones can be far off."}, "notes": ["The gradients are for atoms at rest. Vzz is the tensor's principal value of largest size. A coupling is the size of eQVzz/h, for the isotope's tabulated quadrupole moment Q (Stone, IAEA, INDC(NDS)-0833, 2021).", "Spin–orbit coupling is left out, which can move the gradients at and beside W. In our tests it moved some heavy elements' by next to nothing, and Bi's in Bi₂Se₃ by over half.", "We haven't compared a gradient at W with measurement, so the known error doesn't cover it."], "caution": "Some of these results are doubtful; see the notes after them.", "values": {"sites": {"W": {"Vzz_1e21_V_per_m2": 9.14, "asymmetry": 0.27}, "Mo": {"Vzz_1e21_V_per_m2": 1.77, "asymmetry": 0.9, "isotope": "95Mo", "quadrupole_coupling_size_MHz": 0.94, "highest_NQR_line_MHz": 0.253}, "B": {"Vzz_1e21_V_per_m2": 0.39, "asymmetry": 0.22, "Vzz_axis": "along b", "isotope": "11B", "quadrupole_coupling_size_MHz": 0.385, "highest_NQR_line_MHz": 0.194}}}, "structure": {"cell": {"a": 3.136, "b": 9.236, "c": 7.323}, "sites": [["W", "8f", 0, 0.1444, 0.0573], ["Mo", "4c", 0, 0.4408, 0.25], ["B", "4c", 0, 0.7444, 0.25]], "relaxed_in": "r²SCAN", "starting_structure": "a calculated one from the Alexandria database"}, "ground_state": {"method": "r²SCAN", "program": "dft", "energy_above_hull_meV_per_atom": 112, "magnetic_order": "none"}, "notes_on_the_results": {"notes": ["By Löwdin's projections, B's p orbital along the axis of Vzz holds 0.92 electrons, and the two across it 0.94 each on average. These counts move charge from anions to cations, so they compare only between sites with like neighbours, and to about 0.03 electron. In our tests an imbalance of under 0.2 electron followed the gradient poorly.", "At W and Mo, a coarser mesh of k-points may change the gradient by up to a quarter, or by 0.04 × 10²¹ V/m² where it is small.", "Where the asymmetry is near 1, Vzz's sign and axis say little."]}, "run_times": {"this_property": ["r²SCAN single point with electric field gradients, 2 runs (8 atoms): 14 s (1,800 k-points) and 23 s (3,888 k-points) on 16 vCPUs (Intel Xeon).", "r²SCAN single point (8 atoms, 800 k-points): 33 s on 4 vCPUs (Intel Xeon).", "Together these used 12 vCPU-minutes."]}}